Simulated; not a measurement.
{"formula": "In3AlAs4", "space_group": "P-43m", "property": "a dopant's or impurity's charge states, levels and formation energy", "of": {"defect": "W on Al's site"}, "series": ["Guests on Al's site in In3AlAs4 (P-43m)", "W on Al's site in different crystals"], "results": {"r²SCAN+rVV10": {"method": {"name": "r²SCAN+rVV10 supercell at one k-point, searched from several starting structures in PBEsol, corrected for its size, and set against HSE06's band edges, with the energies of the states that are stable or nearly so from a larger supercell of 96 atoms at four k-points", "program": "VASP 6.6.1 for the supercells and the alignment of the band edges, and our DFT code for the host's permittivities, gap in HSE06 and competing phases, with our own scripts for the search, the relaxations and the size correction", "known_error": "As it's run here, against 33 measured levels of 4d and 5d metals on a site (21 in Si or Ge), this method was 0.18 eV off on average, or 14% of the gap (35% at worst), and mostly too high, where guessing mid-gap is 26% off. Any that it didn't find in the gap (5) count as at its edge. That passed our mark. The tests of the method as it's run here weren't blind: the calculation, and our rules for which values count, were refined after results on those cases had been seen, though nothing was fitted to them. Formation energies were checked only for 8 interstitial 3d metals in Si, and were 0.43 eV (16%) from measured ones on average, and mostly too low.", "formation_energies": "They are VASP's, all lowered by 0.03 eV, which is our DFT code's difference from it on single points at a charge of +1, each with its own elements. That is because VASP's PAW files here are lighter."}, "values": {"host_band_gap_in_HSE06_eV": 1.04, "stable_charges": [2, 1, 0], "further_charges_may_be_stable": true, "transition_levels": [{"charges": "+2/+1", "above_valence_band_eV": 0.02, "below_conduction_band_eV": 1.02}, {"charges": "+1/0", "above_valence_band_eV": null, "below_conduction_band_eV": null}], "formation_energy_with_fermi_level_at_valence_band_top_eV": {"+3": 1.85, "+2": 1.72, "+1": 1.74, "0": null}, "formation_energy_with_fermi_level_in_mid_gap_eV": 2.26, "growth_for_these_energies": {"favours_the_defect": "most", "chemical_potentials_from_elements_at_0_K_eV": {"W": 0.0, "Al": -1.03}, "in_equilibrium_with": ["the phases into which the crystal would decompose, in its place", "elemental W", "solid W₂As₃ from the Materials Project", "solid AlAs from the Materials Project"]}, "unpaired_electrons": {"+2": 1, "+1": 2}}, "bader_charges": {"method": "Bader's partition of r²SCAN+rVV10's density in our DFT code, on VASP's structures and spins, in units of e. They are usually much smaller than formal charges.", "by_the_cell's_charge": {"+2": {"guest": 1.07, "atom_that_it_replaces": 2.08, "nearest_neighbours": [{"element": "As", "count": 4, "mean_charge": -0.78, "in_the_perfect_crystal": -1.15}]}, "+1": {"guest": 1.01, "atom_that_it_replaces": 2.08, "nearest_neighbours": [{"element": "As", "count": 4, "mean_charge": -0.82, "in_the_perfect_crystal": -1.15}]}}}, "second_code": {"method": "Our DFT code repeated the stable states in r²SCAN+rVV10 as single points on VASP's structures and spins, with its own PAW files and its own energies of the elements. It then searched each for a lower electronic state, with the spin free and the atoms held. The structures, the band edges, any change in a larger supercell and any hydrogen-like estimate are taken from the first calculation, so those aren't checked.", "levels_above_valence_band": {"(+2/+1)": {"VASP_eV": 0.02, "dft_eV": 0.01, "difference_as_percent_of_the_gap": -0.3}}, "formation_energy_from_the_elements_in_mid_gap": {"VASP_eV": 3.32, "dft_eV": 3.29, "difference_as_percent": -0.8}, "search_by_charge": {"+2": "It found no state more than 0.05 eV lower.", "+1": "It found no state more than 0.05 eV lower."}}}, "HSE06": {"method": {"name": "HSE06 supercell at one k-point, with the atoms relaxed from where r²SCAN+rVV10 left them after a search in PBEsol, and also from where the other hybrid did, and corrected for its size, with r²SCAN+rVV10's changes of energy in a larger supercell of 96 atoms at four k-points", "program": "Our DFT code, after the semilocal runs in VASP 6.6.1, with our own scripts for the search, the relaxations and the size correction", "known_error": "As it's run here, against 33 measured levels of 4d and 5d metals on a site (21 in Si or Ge), this method was 0.12 eV off on average, or 10% of the gap (32% at worst), and mostly too high, where guessing mid-gap is 26% off. Any that it didn't find in the gap (6) count as at its edge. That passed our mark. The tests of the method as it's run here weren't blind: the calculation, and our rules for which values count, were refined after results on those cases had been seen, though nothing was fitted to them."}, "values": {"host_band_gap_eV": 1.04, "stable_charges": [1, 0], "further_charges_may_be_stable": true, "transition_levels": [{"charges": "+1/0", "above_valence_band_eV": null, "below_conduction_band_eV": null}]}}, "DD-RSH-CAM": {"method": {"name": "DD-RSH-CAM supercell at one k-point, with the atoms relaxed from where r²SCAN+rVV10 left them after a search in PBEsol, and corrected for its size, with r²SCAN+rVV10's changes of energy in a larger supercell of 96 atoms at four k-points", "program": "Our DFT code, after the semilocal runs in VASP 6.6.1, with our own scripts for the search, the relaxations and the size correction", "known_error": "As it's run here, against 31 measured levels of 4d and 5d metals on a site (21 in Si or Ge), this method was 0.17 eV off on average, or 13% of the gap (32% at worst), and mostly too high, where guessing mid-gap is 25% off. Any that it didn't find in the gap (6) count as at its edge. That passed our mark. It gave no value for 2 more. The tests of the method as it's run here weren't blind: the calculation, and our rules for which values count, were refined after results on those cases had been seen, though nothing was fitted to them."}, "values": {"host_band_gap_eV": 1.15, "stable_charges": [1, 0], "further_charges_may_be_stable": true, "transition_levels": [{"charges": "+1/0", "above_valence_band_eV": null, "below_conduction_band_eV": null}]}}}, "agreement": "The functionals r²SCAN+rVV10, HSE06 and DD-RSH-CAM agree that this defect can turn positive (a donor level), but not on its charges: in r²SCAN+rVV10 it is stable at a charge of +2, +1 and 0; in HSE06 and DD-RSH-CAM at +1 and 0. A level counts here however deep it is, and needn't dope the crystal. Further charges may be stable in each. No level has a value in two of them. Levels that aren't settled in r²SCAN+rVV10, HSE06 and DD-RSH-CAM are left out of this comparison, and may differ more. These results aren't independent: the hybrids start from r²SCAN+rVV10's structures and spins, or from each other's, and try no other charge, and r²SCAN+rVV10 takes HSE06's band edges.", "formation_energy_from_the_elements_in_mid_gap": {"about": "The guest comes from its element at 0 K, and any atom that it replaces returns to its own, so no compound limits their chemical potentials. The Fermi level is in the middle of HSE06's gap, and each method has its own lowest charge there. The elements have r²SCAN's structures and magnetic orders in each method, but for weak moments and moves worth under 0.05 eV, and any change that r²SCAN found in a larger supercell is added in each. Unless it's noted otherwise, the r²SCAN and rev-vdW-DF2 values are VASP's, shifted by our DFT code's difference from it on single points in r²SCAN. The HSE06 value comes from the same code and supercells as its levels, with no dispersion forces. The rev-vdW-DF2 value comes from single points in VASP on r²SCAN's structures and spins, at each charge within 0.5 eV of the lowest in r²SCAN. HSE06's and rev-vdW-DF2's formation energies haven't been checked against measurements.", "r²SCAN+rVV10": {"program": "VASP, shifted towards our DFT code", "charge": 1, "energy_eV": 3.29}, "HSE06": {"no_value": "It isn't settled in this method."}, "rev-vdW-DF2": {"program": "VASP, shifted towards our DFT code", "charge": 1, "energy_eV": 3.4}, "agreement": {"on_the_sign": "they agree", "spread_eV": 0.11, "spread_as_percent_of_the_mean_size": 3}}, "explaining_quantities": {"about": "These are for the first supercell, and the charges that came out stable, except those whose energy is only an estimate. Each functional relaxes from the last one's structure, and stops once it's predicted to gain under 8 meV more (16 in r²SCAN, after its first step), so distances may be a few hundredths of an Å off its own minimum, or still the last one's. One k-point can split bonds that should be equal, by as much as 6% for a soft centre in a narrow gap, and so a splitting of that size doesn't show a real distortion. A guest's move off its site may be false too. Orbitals are Kohn–Sham ones at the supercell's one k-point, which misses the band edges, and count from that functional's own valence-band top with no correction for the cell's charge, so they aren't transition levels. The nearest atoms needn't all be bonded.", "host_band_edges_on_r²SCAN+rVV10's_structure_with_the_mean_potentials_aligned": {"r²SCAN+rVV10": {"valence_band_top_eV": 0.0, "conduction_band_bottom_eV": 0.74}, "HSE06": {"valence_band_top_eV": -0.17, "conduction_band_bottom_eV": 0.87}}, "host_static_permittivity_in_r²SCAN_principal_values": [13.6, 13.6, 13.6], "r²SCAN+rVV10": {"moments_and_shares": "within VASP's atomic spheres", "nearest_atoms_of_the_replaced_atom_Å": {"As": [2.48, 2.48, 2.48, 2.48]}, "by_charge": {"+2": {"no_atom_moved_in_this_functional": true, "nearest_atoms_Å": {"As": [2.41, 2.41, 2.42, 2.42]}, "guest_off_its_site_Å": 0.01, "largest_move_of_a_host_atom_Å": 0.08, "the_cell's_moment_μB": 1, "moment_on_the_guest_μB": 0.81, "highest_filled_orbital": {"eV": -0.07, "percent_on_the_guest": 52}, "lowest_empty_orbital": {"eV": 0.24, "percent_on_the_guest": 55}}, "+1": {"nearest_atoms_Å": {"As": [2.46, 2.46, 2.46, 2.47]}, "guest_off_its_site_Å": 0.01, "largest_move_of_a_host_atom_Å": 0.04, "the_cell's_moment_μB": 2, "moment_on_the_guest_μB": 1.52, "highest_filled_orbital": {"eV": -0.01, "percent_on_the_guest": 51}, "lowest_empty_orbital": {"eV": 1.16, "percent_on_the_guest": 65}}}}, "HSE06": {"moments_and_shares": "Hirshfeld's and Voronoi's, in our DFT code", "nearest_atoms_of_the_replaced_atom_Å": {"As": [2.48, 2.48, 2.48, 2.48]}, "by_charge": {"+1": {"is_settled": false, "no_atom_moved_in_this_functional": true, "nearest_atoms_Å": {"As": [2.46, 2.46, 2.46, 2.47]}, "guest_off_its_site_Å": 0.01, "largest_move_of_a_host_atom_Å": 0.04, "the_cell's_moment_μB": 2, "moment_on_the_guest_μB": 1.51, "highest_filled_orbital": {"eV": -0.13, "percent_on_the_guest": 30}, "lowest_empty_orbital": {"eV": 1.55, "percent_on_the_guest": 34}}}}, "DD-RSH-CAM": {"moments_and_shares": "Hirshfeld's and Voronoi's, in our DFT code", "nearest_atoms_of_the_replaced_atom_Å": {"As": [2.48, 2.48, 2.48, 2.48]}, "by_charge": {"+1": {"is_settled": false, "no_atom_moved_in_this_functional": true, "nearest_atoms_Å": {"As": [2.46, 2.46, 2.46, 2.47]}, "guest_off_its_site_Å": 0.01, "largest_move_of_a_host_atom_Å": 0.04, "the_cell's_moment_μB": 2, "moment_on_the_guest_μB": 1.57, "highest_filled_orbital": {"eV": -0.21, "percent_on_the_guest": 25}, "lowest_empty_orbital": {"eV": 1.61, "percent_on_the_guest": 33}}}}}, "structure": {"host": {"relaxed_in": "r²SCAN+rVV10", "relaxed_by": "our DFT code", "cell": {"a": 5.973}, "sites": [["In", "3c", 0, 0.5, 0.5], ["Al", "1a", 0, 0, 0], ["As", "4e", 0.2392, 0.2392, 0.2392]], "starting_structure": "an ordered model of a disordered alloy, made by putting other elements into a structure from the Materials Project or the Crystallography Open Database and relaxing it with the learned potential PET-OMat"}, "defect_in_r²SCAN+rVV10": {"supercell_vectors_Å": [[-5.973, -5.973, 5.973], [-5.973, 5.973, 5.973], [-5.973, 0.0, -11.945]], "the_16_nearest_atoms_from_the_guest_by_charge_Å": {"+2": [["As", 1.37, -1.41, -1.4], ["As", -1.37, -1.42, 1.39], ["As", -1.38, 1.4, -1.41], ["As", 1.39, 1.41, 1.39], ["In", -3.0, 0.03, 3.01], ["In", -3.02, 2.99, 0.02], ["In", -0.02, 3.02, 3.01], ["In", -3.0, -3.02, -0.04], ["In", 0.06, -3.02, 3.01], ["In", 3.02, -0.04, 3.0], ["In", 3.03, 2.99, -0.03], ["In", -0.05, -3.01, -3.02], ["In", 3.01, -3.02, 0.03], ["In", 3.01, 0.02, -3.03], ["In", 0.02, 3.02, -3.02], ["In", -3.03, -0.03, -3.01]], "+1": [["As", 1.43, 1.42, 1.42], ["As", 1.42, -1.42, -1.42], ["As", -1.42, 1.42, -1.43], ["As", -1.42, -1.43, 1.42], ["In", 0.04, -3.0, 3.0], ["In", -3.0, 0.02, 3.0], ["In", -2.99, -3.01, -0.03], ["In", -3.0, 3.0, 0.01], ["In", -0.01, 3.01, 3.0], ["In", 3.0, -3.0, 0.02], ["In", -0.03, -3.0, -3.01], ["In", 3.01, -0.03, 3.0], ["In", -3.0, -0.03, -3.01], ["In", 3.01, 3.0, -0.03], ["In", 0.02, 3.01, -3.01], ["In", 3.01, 0.02, -3.01]]}}}, "notes": {"on all the methods": ["Charges from +3 to −3 were calculated, in a supercell of 48 atoms whose images lie 10.3 Å apart. There, at one mean-value k-point, away from Γ, VASP relaxed 43 defect structures with PBEsol, and then, with r²SCAN+rVV10, the best at each charge that the defect held. A relaxation stops, often at its first step in the second functional, once it is predicted to gain under 4 meV more in the first or 8 meV in the second (16 after its first step), and that gain is counted. One that runs out of steps may have up to 50 meV left. The size correction (after Kumagai and Oba) uses a static permittivity of 13.6. Of the structures in PBEsol, 16 began from random distortions, at charges of +3, +2, +1 and 0. Where PBEsol left other forms near the best there, the lowest few were relaxed in r²SCAN+rVV10 too. That stage found no clearly lower state that is counted.", "Only the nearest neighbours are listed, so longer bonds may be left out.", "Every value leaves out spin–orbit coupling, which in r²SCAN+rVV10 narrows the host's gap by 0.10 eV (14%). It is strong in the 5d shell of W, so any level or spin that involves that shell is less sure.", "The host was relaxed with its symmetry kept. On a coarser k-mesh that both codes took, VASP's gap with the supercell's PAW files differs from our DFT code's in HSE06 by −0.013 eV (−1.3%), and in DD-RSH-CAM by −0.074 eV (−6.4%). The conduction-band bottom is set by our DFT code's gap, so depths below it from VASP's cells would change by as much against VASP's own.", "DD-RSH-CAM's share of exact exchange comes from the electronic permittivity in r²SCAN, and wasn't made self-consistent. Fitted to the screening in the random-phase approximation on r²SCAN's bands, its inverse range is 1.17 Å⁻¹.", "The search can still miss a lower structure. In 91 settled defects of a random sample, twelve further random starting structures at each charge that they held lowered the least energy at some Fermi level by over 0.1 eV in 11, in r²SCAN's first supercell. The median of those falls was 0.4 eV (17% of the gap), and the largest 1.9 eV. Counting unstable charges too, 27 of 424 states fell by over 0.1 eV. This record's values include no such further random structures.", "To scale any error here, 0.1 eV is 9.6% of this crystal's gap in HSE06. The tests and other runs of ours that the methods' notes cite mostly used earlier builds of the programs."], "on r²SCAN+rVV10": ["Aligned by the mean electrostatic potential, HSE06's valence-band top lies 0.17 eV below r²SCAN+rVV10's, and its conduction-band bottom 0.13 eV above r²SCAN+rVV10's, whose gap is 0.74 eV with the supercell's settings. Unless it is said below, a deep level stays put while those edges move, so its depth changes by that edge's shift.", "With r²SCAN+rVV10, VASP also relaxed the states that are stable or nearly so in a larger supercell, of 96 atoms whose images lie 14.6 Å apart, and corrected them likewise. That changed their energies by −0.34 eV at +3, −0.22 eV at +2, −0.18 eV at +1 and −0.14 eV at 0. In that cell they and the perfect crystal were last relaxed with four k-points in place of one, which by itself changed their energies by up to 0.07 eV. The results include those changes, while the structures are the first cell's. Any other charge takes the change of the nearest one that was repeated. Counting from the valence-band top, the first cell alone gave (+1/0) not settled. A still larger cell might move the formation energy by up to as much again, either way.", "The level (+1/0) isn't given: a further electron may well be held like the one before it, but this method can't show how deeply. It isn't known whether the defect can turn negative.", "At a charge of +2, with one unpaired electron and 79% of the atoms' spin on one W, it has 4 As at 2.42 Å, where Al had 4 As at 2.47 Å. At a charge of +1, with two unpaired electrons and 80% of the atoms' spin on one W, it has 4 As at 2.47 Å, where Al had 4 As at 2.47 Å.", "These energies put the crystal 8 meV per atom above its competing phases of other formulas, which is within the functional's error, so it is taken as level with them, which narrows the chemical potentials' range or fixes them.", "Where W has a partly filled d or f shell, its levels are less sure, since r²SCAN misplaces such a shell. That near the valence-band top, and at so high a charge, (+2/+1) may not lie in the gap at all, given the error of the correction for the cell's size.", "These further numbers aren't settled. By r²SCAN+rVV10's own states, at +3, +2, +1, 0, −1, −2 and −3, (+1/0) lies 0.12 eV inside the conduction band.", "These numbers aren't settled, and are only for information. With the Fermi level at the valence-band top, the formation energy came out at 2.77 eV or less at a charge of 0. A bound isn't a run's energy, but that of the next charge with a weakly bound carrier added.", "With the Fermi level at the valence-band top, the formation energy is 4.40 eV at a charge of −1, 6.49 eV at −2 and 8.84 eV at −3. By these runs those charges are never stable, and in a larger cell the defect may not keep them.", "At a charge of +3, where it isn't stable, the last carriers may be the band's own, which only so small a cell holds near the defect. The level (+2/+1) lies inside r²SCAN's own valence band, and would leave the gap if it moved with that edge to HSE06's.", "The chemical potentials rest on energies at 0 K in r²SCAN+rVV10, by our DFT code, of the elements, the host and any competing phases, each relaxed within its symmetry and searched for lower magnetic states in small cells. Those phases were picked from lists of known and predicted crystals by earlier calculations and learned potentials' estimates, so one may have been missed. Unmeasured cells that seem to be only the host with a little of the guest weren't counted."], "on HSE06": ["Our DFT code then relaxed the perfect cell and nine of the defect's structures in HSE06, on the same lattice but without dispersion forces. The perfect cell's atoms hardly moved. The valence-band top and the gap of 1.04 eV are HSE06's by our DFT code for the crystal's own cell, whose atoms were relaxed likewise, but on a k-mesh and with its symmetry kept. That hardly changed the gap.", "At each structure's end our DFT code searched for a lower electronic state, with the net spin free. The atoms were held in that search, so it can miss a state that is lower only once they have moved. For the states that count it found none more than 0.03 eV lower.", "At a charge of 0 the defect was also relaxed from the structure and spin that it has in DD-RSH-CAM, which gave no clearly lower state that it holds tightly.", "With r²SCAN+rVV10, VASP also relaxed the states that are stable or nearly so in a larger supercell, of 96 atoms whose images lie 14.6 Å apart, and corrected them likewise. That changed their energies by −0.34 eV at +3, −0.22 eV at +2, −0.18 eV at +1 and −0.14 eV at 0. In that cell they and the perfect crystal were last relaxed with four k-points in place of one, which by itself changed their energies by up to 0.07 eV. HSE06 wasn't run in that cell, and its energies at those charges are given the same changes. Any other charge takes the change of the nearest one that was repeated.", "As the Fermi level rises through the gap, the defect's charge goes from +1 to 0. (+1/0) isn't settled: at a charge of 0, a further electron may well be held like the one before it, but this method can't show by how much. It isn't known whether the defect can turn negative.", "Counting from the valence-band top, the study from r²SCAN+rVV10's energies, in the same gap, has (+2/+1) at 0.02 eV; (+1/0) not settled.", "At a charge of +1, with two unpaired electrons and 76% of the atoms' spin on one W, it has 4 As at 2.47 Å, where Al had 4 As at 2.47 Å.", "The defect's own relaxation in HSE06 gained 0.01 eV at +3, 0.01 eV at +2, 0.00 eV at +1, 0.01 eV at 0, 0.01 eV at −1, 0.01 eV at −2 and 0.01 eV at −3.", "Where W has a partly filled d or f shell, its levels are less sure, since its starting structures and spins come from semilocal functionals, and a hybrid too can misplace such a shell.", "These further numbers aren't settled. By HSE06's own states, at +3, +2, +1, 0, −1, −2 and −3, (+1/0) lies 0.12 eV inside the conduction band."], "on DD-RSH-CAM": ["Our DFT code then relaxed the perfect cell and eight of the defect's structures in DD-RSH-CAM, on the same lattice but without dispersion forces. The perfect cell's atoms hardly moved. The valence-band top and the gap of 1.15 eV are DD-RSH-CAM's by our DFT code for the crystal's own cell, whose atoms were relaxed likewise, but on a k-mesh and with its symmetry kept. That hardly changed the gap. DD-RSH-CAM's share of exact exchange falls from 100% at short range to 9% at long range, which is the inverse of the crystal's electronic permittivity, and is half way between at 0.4 Å.", "At each structure's end our DFT code searched for a lower electronic state, with the net spin free. The atoms were held in that search, so it can miss a state that is lower only once they have moved. At a charge of −2 the state that counts is that search's, with five unpaired electrons, and lies 0.27 eV below the state with one unpaired electron from which the search began, which is part of its gain on relaxing.", "With r²SCAN+rVV10, VASP also relaxed the states that are stable or nearly so in a larger supercell, of 96 atoms whose images lie 14.6 Å apart, and corrected them likewise. That changed their energies by −0.34 eV at +3, −0.22 eV at +2, −0.18 eV at +1 and −0.14 eV at 0. In that cell they and the perfect crystal were last relaxed with four k-points in place of one, which by itself changed their energies by up to 0.07 eV. DD-RSH-CAM wasn't run in that cell, and its energies at those charges are given the same changes. Any other charge takes the change of the nearest one that was repeated.", "As the Fermi level rises through the gap, the defect's charge goes from +1 to 0. (+1/0) isn't settled: at a charge of 0, a further electron may well be held like the one before it, but this method can't show by how much. It isn't known whether the defect can turn negative.", "Counting from the valence-band top, the study from r²SCAN+rVV10's energies, in HSE06's gap of 1.0 eV, has (+2/+1) at 0.02 eV; (+1/0) not settled. That puts (+2/+1) 1.02 eV below HSE06's conduction-band bottom.", "At a charge of +1, with two unpaired electrons and 78% of the atoms' spin on one W, it has 4 As at 2.47 Å, where Al had 4 As at 2.47 Å.", "The defect's own relaxation in DD-RSH-CAM gained 0.01 eV at +3, 0.01 eV at +2, 0.00 eV at +1, 0.01 eV at 0, 0.00 eV at −1, 0.27 eV at −2 and 0.00 eV at −3.", "Where W has a partly filled d or f shell, its levels are less sure, since its starting structures and spins come from semilocal functionals, and a hybrid too can misplace such a shell.", "These further numbers aren't settled. By DD-RSH-CAM's own states, at +3, +2, +1, 0, −1, −2 and −3, (+1/0) lies 0.01 eV inside the conduction band."]}, "run_times": ["HSE06 single point, with a search for lower states, in our DFT code (48 atoms): 197 s on 8 vCPUs (AMD EPYC).", "HSE06 relaxation, with a search for lower states, in our DFT code, 10 runs (48 atoms): 168 to 2,993 s each on 8 vCPUs (AMD EPYC, Intel Xeon).", "HSE06 band edges of the host in our DFT code, 2 runs (8 atoms): 11 to 29 s each on 16 vCPUs (AMD EPYC, Intel Xeon).", "HSE06 relaxation of the host's own cell in our DFT code (8 atoms): 22 s on 8 vCPUs (Intel Xeon).", "DD-RSH-CAM single point, with a search for lower states, in our DFT code (48 atoms): 288 s on 8 vCPUs (Intel Xeon).", "DD-RSH-CAM relaxation, with a search for lower states, in our DFT code, 9 runs (48 atoms): 293 to 3,106 s each on 8 vCPUs (AMD EPYC, Intel Xeon).", "DD-RSH-CAM band edges of the host in our DFT code, 2 runs (8 atoms): 16 to 19 s each on 16 vCPUs (AMD EPYC, Intel Xeon).", "DD-RSH-CAM relaxation of the host's own cell in our DFT code (8 atoms): 57 s on 8 vCPUs (Intel Xeon).", "HSE06 single point of a reference in our DFT code, 2 runs (1 atoms): 9 to 14 s each on 8 vCPUs (AMD EPYC).", "r²SCAN+rVV10 single point, with a search for lower states, in our DFT code, 3 runs (48 atoms): 31 to 79 s each on 8 vCPUs (AMD EPYC).", "r²SCAN+rVV10 single point of a reference in our DFT code, 2 runs (1 atoms): 4 to 9 s each on 8 vCPUs (AMD EPYC, Intel Xeon)."]}